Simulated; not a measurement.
{"formula": "Ca4GeP4", "space_group": "P4_2/nmc", "property": "refractive index and optical absorption", "method": {"name": "r²SCAN by independent particles, moved to HSE06's gap, without excitons, local fields, phonons or spin–orbit coupling", "program": "dft", "known_error": "In our tests on 54 crystals with direct gaps over 1.2 eV, it missed the refractive index measured below the gap by 3% on average, while Abbe numbers were about a quarter too high, and absorption near the edge was often only half the measured."}, "caution": "Some of these results are doubtful; see the notes after them.", "values": {"refractive_index_at_long_wavelengths": 2.88, "electronic_permittivity": 8.29, "refractive_index_at_589_nm": 3.4, "refractive_index_at_589_nm_by_polarisation": {"across c": 3.41, "along c": 3.38}, "birefringence_at_long_wavelengths": 0.029, "birefringence_at_589_nm": 0.03, "abbe_number": null, "onset_of_direct_absorption_at_1_per_μm_eV": 1.63, "onset_above_band_gap_eV": 0.83, "onset_of_direct_absorption_at_10_per_μm_eV": 2.31, "direct_absorption_at_589_nm_per_μm": 4.9, "efficiency_of_an_ideal_solar_cell_0.5_μm_thick_by_direct_absorption_percent": 15.0}, "structure": {"origin_choice": 2, "cell": {"a": 8.295, "c": 6.191}, "sites": [["Ca", "8g", 0.25, 0.0184, 0.5696], ["Ge", "2a", 0.75, 0.25, 0.75], ["P", "8g", 0.25, 0.517, 0.0369]], "relaxed_in": "r²SCAN", "starting_structure": "a calculated one from the Alexandria database"}, "ground_state": {"method": "r²SCAN", "program": "dft", "energy_above_hull_meV_per_atom": 26, "magnetic_order": "none"}, "notes_on_the_results": {"notes": ["Every transition is moved up by 0.38 eV, which makes the least direct gap 0.80 eV, as in HSE06. That is also its band gap.", "The transition across r²SCAN's least direct gap, at Γ, is forbidden or nearly so: its Kane energy 2|p|²/m is under 0.01 eV. The first transition at that point whose mean Kane energy is 1 eV or more lies 1.44 eV higher.", "Direct absorption that is under 1 per μm, but can still matter in a thick piece, begins at the least direct gap of 0.80 eV.", "Some polarisation reaches 1 per μm at 1.59 eV, and at 1.72 eV all of them do, a spread of 0.12 eV. By axis, it is first reached at 1.59 eV across c and 1.72 eV along c.", "Up to 8 eV, the mean ε₂, smoothed, has peaks of 11 at 3.9 eV and 10 at 5.9 eV.", "Light of 589 nm lies above the direct gap, so the index there is the real part of a complex one, which we haven't tested and which can change fast with the wavelength. The mean index rises by 0.2102 from 656 to 486 nm, for an Abbe number of 11.4, which doesn't count, since the crystal absorbs at or near those wavelengths.", "Sunlight (AM1.5G) offers 54.2 mA/cm² above the band gap of 0.80 eV, of which a film 500 nm thick on a mirror, with no reflection at its front, absorbs 32.1. With only the radiative loss of a perfect absorber with that gap, a film's efficiency would be 15.0%.", "The onsets share the error of HSE06's gap. In our tests on 27 semiconductors to which it gave under 1 eV, HSE06 missed the measured gap by 0.2 eV on average.", "The remaining notes are on the crystal's structure and ground state.", "The crystal lies 26 meV per atom above another structure of this formula, one built by analogy with a form of Ca₄SiP₄, in space group P-43n.", "In r²SCAN, a gap as narrow as this crystal's is often half the real one, or less."]}, "run_times": {"this_property": ["HSE06 single point with band energies (18 atoms, 54 k-points, bands at 5 k-points): 50 s on 16 vCPUs (AMD EPYC).", "r²SCAN single point with independent-particle optics, 2 runs (18 atoms, 72 k-points): 29 s (1 k-point for the optics, 63 empty bands) and 10 min (119 empty bands) on 4 vCPUs (AMD EPYC).", "Together these used 57 vCPU-minutes."]}}